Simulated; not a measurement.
{"formula": "Zr3As2", "space_group": "Pnma", "property": "core-level shift in X-ray photoemission", "of": {"line": "As 3d", "reference": "arsenic, in space group 166"}, "method": {"name": "r²SCAN without spin–orbit coupling, with a core electron lifted to the Fermi level on one atom in a supercell of 60 atoms, and the valence electrons relaxed (ΔSCF). Our own script subtracts the reference crystal's result", "program": "VASP 6.6.1", "known_error": "In our tests on 43 lines of metals it missed the measured shifts by 0.3 eV on average, and Pd's and Pt's in intermetallics were about 0.6 too high."}, "notes": ["The sites of As are numbered as the structure lists them, and a value without a site is the mean over its atoms.", "A positive shift is a higher binding energy than the reference's. The initial-state part is from the level's depth in the ground state, and the screening part is positive where the hole is screened less well than in the reference. Satellites, vibrations and surfaces are left out.", "The level's depth is from the crystal's own cell, and the screening part from two runs of the supercell with the same settings, with the hole and without. There the hole's atom is a species of its own, and the others may have softer PAW files.", "The reference was calculated at its measured structure."], "caution": "Some of these results are doubtful; see the notes after them.", "structure": {"cell": {"a": 10.59, "b": 3.763, "c": 10.144}, "sites": [["Zr", "4c", 0.0442, 0.25, 0.1257], ["Zr", "4c", 0.2154, 0.25, 0.7966], ["Zr", "4c", 0.375, 0.25, 0.0677], ["As", "4c", 0.3061, 0.25, 0.5013], ["As", "4c", 0.4723, 0.25, 0.8212]], "relaxed_in": "r²SCAN", "starting_structure": "a calculated one from the Materials Project"}, "values": {"binding_energy_from_the_fermi_level_eV": 40.7, "binding_energy_shift_eV": -1.0, "initial_state_part_eV": -1.04, "screening_part_eV": 0.05, "binding_energy_from_the_fermi_level_by_site_eV": {"As1": 40.81, "As2": 40.6}, "binding_energy_shift_by_site_eV": {"As1": -0.89, "As2": -1.1}, "initial_state_part_by_site_eV": {"As1": -0.92, "As2": -1.17}, "screening_part_by_site_eV": {"As1": 0.03, "As2": 0.07}, "counted_from": "the Fermi level", "reference_counted_from": "the Fermi level"}, "ground_state": {"method": "r²SCAN", "program": "our DFT code", "energy_above_hull_meV_per_atom": 0, "magnetic_order": "none"}, "notes_on_the_results": {"notes": ["In the supercell of the reference, arsenic, the hole raises the Fermi level by 0.2 eV, so these energies may all be too low by up to that much."]}, "run_times": {"this_property": ["VASP, r²SCAN ground state with its core levels, 2 runs: 33 s (2 atoms, 5,488 k-points) and 8.8 min (20 atoms, 224 k-points) on 16 vCPUs (AMD EPYC).", "VASP, r²SCAN ΔSCF core-level binding energy from a ground state and a core-hole run, 3 runs: from 2.6 min (32 atoms, 28 k-points) to 18 min (60 atoms, 3×3×3 k-mesh) on 16 vCPUs (AMD EPYC), summing to 31 min.", "Together these used 11 vCPU-hours.", "Its runs, timed or not, include those on its reference."]}}